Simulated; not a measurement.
{"formula": "CeCoSi", "space_group": "P4/nmm", "property": "magnetic ground state among collinear orders", "method": {"name": "r²SCAN", "program": "dft", "known_error": "On compounds of Ce, Yb and the actinides in our tests, it told rightly whether a magnet has a net moment or is an antiferromagnet in 29 of 41, and gave moments to 30 of 43 that have no magnetic order."}, "notes": ["The moments are spins alone, and a site's is that within a sphere whose radius is about 0.4 of its atom's shortest bond.", "The polarisation is averaged over about 0.1 eV.", "Moments that are too large can reverse the polarisation's sign, as they do in iron.", "r²SCAN leaves the 4f electron of trivalent Ce at the Fermi level, which can make an insulator a metal. A partly filled 4f shell has several states in r²SCAN, and a calculation can end in one that is up to 0.1 eV per atom above the lowest.", "In our tests r²SCAN made most magnetic metals' net moments too large, a few by over half. A weak moment can be several times too large, and even a large one may not be real.", "The moment on Ce is the spin alone, without the orbital moment, which opposes the spin and is usually larger."], "caution": "Some of these results are doubtful; see the notes after them.", "structure": {"origin_choice": 2, "cell": {"a": 4.039, "c": 6.827}, "sites": [["Ce", "2c", 0.25, 0.25, 0.3171], ["Co", "2a", 0.75, 0.25, 0], ["Si", "2c", 0.25, 0.25, 0.831]], "relaxed_in": "r²SCAN", "starting_structure": "a calculated one from the Materials Project"}, "values": {"magnetic_order": "ferrimagnetic", "kind_of_order_is_decided_in_this_method": true, "net_moment_μB_per_formula_unit": 0.37, "magnetisation_T": 0.078, "site_moments_μB": {"Ce": 0.88, "Co": -0.87}, "spin_polarisation_at_fermi_level_percent": 37, "list_of_orders": [{"order": "the ground state's order (spins opposed in none of the Co–Co pairs at 2.84 Å, none at 6.84 Å, none of the Ce–Ce pairs at 3.78 Å and all of the Ce–Co pairs at 2.96 Å)", "energy_meV_per_magnetic_atom": -18.4}, {"order": "spins opposed in none of the Co–Co pairs at 2.84 Å, all at 6.84 Å, all of the Ce–Ce pairs at 3.78 Å and all of the Ce–Co pairs at 2.96 Å", "energy_meV_per_magnetic_atom": -6.3}, {"order": "parallel spins (0.7 μB on Ce and 0.6 μB on Co)", "energy_meV_per_magnetic_atom": 0}, {"order": "spins opposed in all of the Co–Co pairs at 2.84 Å, all at 6.84 Å, none of the Ce–Ce pairs at 3.78 Å and half of the Ce–Co pairs at 2.96 Å (0.5 μB on Co)", "energy_meV_per_magnetic_atom": 33}]}, "measured": ["The measured magnetic order of its Ce atoms is antiferromagnetic, with ferromagnetic layers stacked antiparallel along c, at 1.7 K, by neutron diffraction, on a powder (Nikitin et al., arXiv:2004.00442, 2020).", "The measured ordered moment of its Ce atoms is 0.37 μB, at 1.7 K, by neutron diffraction, on a powder (Nikitin et al., arXiv:2004.00442, 2020). In Ce the orbital moment opposes the spin and is often the larger, so the measured moment can't be compared with a calculated spin, and any nearness of the two is chance.", "A real order can be non-collinear, or repeat over a longer distance than any of the few arrangements that are calculated.", "An ordered moment that is measured by neutrons includes the orbital part, and in an antiferromagnet is lowered by zero-point fluctuations of the spins, while a calculated one is the spin within a sphere.", "Measured: ordered moment 0.37 μB (tetragonal CeFeSi type, for Ce, 1.7 K, neutron powder diffraction)."], "ground_state": {"method": "r²SCAN", "program": "dft", "energy_above_hull_meV_per_atom": 0}, "notes_on_the_results": {"notes": ["By their coarse meshes of k-points, the list's energies can be several meV off.", "Learned potentials relaxed some other structures of this formula and put them higher, and DFT didn't calculate them, so one may still be lower.", "Spins are parallel out to 2.86 Å, and opposed in all of the Ce–Co pairs at 2.96 Å and in none of the Ce–Ce pairs at 3.79 Å.", "This is the lowest state found from 14 collinear starts. The list's distances and energies, per Ce or Co atom, are from rougher runs with fewer k-points, on the structure relaxed from parallel spins. With the two compared states relaxed and with the full k-points, this state lies 19.3 meV per Ce or Co atom below parallel spins. The list leaves out further states, from +10.7 up."]}}